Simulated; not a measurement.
{"formula": "Ag7SiF12", "space_group": "R-3", "property": "band gap", "method": {"name": "HSE06, without phonons or spin–orbit coupling", "program": "dft", "known_error": "In our tests HSE06 and r²SCAN disagreed on which magnets are half-metals, as on Co₂MnSi and Co₂FeSi, and we have no test of one spin's gap against measurement."}, "notes": ["HSE06 exaggerates a metal's splitting of the spins, and can make a half-metal of one that really has no such gap, or no moments.", "The calculation keeps the crystal's symmetry, so it could miss a gap that needs orbitals or charges to order, or atoms to pair.", "The remaining notes are on the crystal's structure and ground state.", "Without a U, r²SCAN can turn an insulating oxide or halide with moments into a metal.", "r²SCAN can give a metal moments that are too large, or that the real one lacks, and can choose the wrong order."], "caution": "The crystal's structure or ground state is in some doubt; see the notes after the results.", "structure": {"cell": {"a": 12.475, "c": 6.453}, "sites": [["Ag", "3a", 0, 0, 0], ["Ag", "18f", -0.0059, 0.4235, 0.1749], ["Si", "3b", 0, 0, 0.5], ["F", "18f", 0.0149, 0.1169, 0.6545], ["F", "18f", 0.0611, 0.4373, 0.7884]], "relaxed_in": "r²SCAN", "starting_structure": "a calculated one from the Alexandria database"}, "values": {"band_gap_eV": 0.0, "gap_of_one_spin_eV": 2.65, "sizes_of_the_largest_moments_within_atomic_spheres_μB": {"Ag": 0.11}}, "ground_state": {"method": "r²SCAN", "program": "dft", "energy_above_hull_meV_per_atom": 69, "band_gap_eV": 0.0, "magnetic_order": "ferromagnetic", "kind_of_order_is_decided_in_this_method": false}, "notes_on_the_results": {"notes": ["It is a half-metal in HSE06: the majority spin has a gap of 2.65 eV, with the Fermi level about 0.4 eV above the gap's lower edge.", "In r²SCAN it isn't a half-metal.", "The remaining notes are on the crystal's structure and ground state.", "The magnetic order is undecided, since the lowest states are too close to rank with confidence.", "The ground state's Fermi level lies about 0.3 eV below a gap of about 1.0 eV, with 1 hole between them for every 20 atoms."]}, "run_times": {"this_property": ["HSE06 single point with band energies (20 atoms, 80 k-points, bands at 10 k-points, spin-polarised): 2.6 min on 16 vCPUs (AMD EPYC).", "PBEsol+U single point (20 atoms, 3×3×3 k-mesh, spin-polarised): 12 s on 4 vCPUs (AMD EPYC).", "HSE06 single point (20 atoms, 80 k-points, spin-polarised): 69 s on 16 vCPUs (AMD EPYC).", "Together these used 60 vCPU-minutes."]}}